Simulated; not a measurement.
{"material": "amorphous Sn₇₄Hf₂₆ oxide", "family": "amorphous oxide semiconductors", "design": {"base": "Sn", "second": "Hf", "second_percent": 26, "third": null, "third_percent": 0, "fourth": null, "fourth_percent": 0}, "nominal_atomic_percent": {"Hf": 8.67, "O": 66.67, "Sn": 24.67}, "method": "One cell of this glass, which learned potentials quenched from the melt and DFT then relaxed. One cell's values scatter about the glass's. Springs kept the hot anions from pairing. So fast a quench leaves more disorder than a real glass has, and the composition may really crystallise or unmix. VASP then calculated the cells in r²SCAN+rVV10 at one k-point, without spin. A cell counts as relaxed if no force is over 0.15 eV/Å. A learned potential proposes how the ions follow a strain or a field, and directions in which it slides are pinned. That can leave one cell's modulus a fifth too high. The moduli are Voigt's averages, an upper bound. Neighbours are counted within 1.32 times the cation's usual distance to its three nearest anions, and their means are over the cations. The mean bond length averages each kind of bond's median. The formation energy is from the elements' crystals and molecules, whose runs had their own cutoff and k-meshes, with no correction. The electrons' responses are plain r²SCAN's. The spectrum is of independent electrons on a finer mesh, with the empty bands raised by HSE06's shift. Tauc's line is fitted where α is 30,000 to 200,000 per cm, and no gap is given where it ends well below the cells' lowest transitions. The index is at 633 nm, from ε∞ in a finite field, with that spectrum's dispersion.", "check_against_measurements": {"summary": "Against measurements on dense films and bulk glasses of oxides and oxynitrides, this method's mean error, and its root-mean-square error in a change, were: density 1% low and 5% (45 cases); Young's modulus 18% low and 21% (29 cases); index 1% high and 3% (34 cases); dielectric constant κ 3% low and 37% (76 cases); Tauc gap 13% low and 23% (31 cases, and 1 with no value). Over amorphous materials of all sorts, they were 1% high and 2% for 50 bond lengths, and 1% high and 13% for 53 coordination numbers. No formation energy or thermal conductivity was compared.", "properties": {"density": {"bar": "met", "least_change_taken_as_resolved": "12%"}, "Young's modulus": {"bar": "missed, with an error in a change of 21% (23% among films), against a bar of 11% and 64% for predicting no change", "least_change_taken_as_resolved": "26%"}, "refractive index": {"bar": "missed, with an error in a change of 4.1% among films, against a bar of 3.5% and 19% for predicting no change", "least_change_taken_as_resolved": "7%"}, "dielectric constant κ": {"bar": "missed, with an error in a change of 37% (45% among films), against a bar of 15% and 90% for predicting no change", "least_change_taken_as_resolved": "57%"}, "mean bond length": {"bar": "missed, with an error in a change of 2.7% among films, against a bar of 2% and 22% for predicting no change", "least_change_taken_as_resolved": "4%"}, "mean coordination number": {"bar": "missed, with an error in a change of 13% (15% among films), against a bar of 10% and 69% for predicting no change", "least_change_taken_as_resolved": "17%"}}}, "atoms_in_the_cell": {"Hf": 9, "O": 68, "Sn": 25}, "density_g_per_cm3": 7.403, "youngs_modulus_gpa": 142.349, "mean_coordination": 6.088, "mean_bond_length_angstrom": 2.088, "formation_energy_ev_per_atom": -2.243, "bulk_modulus_gpa": 106.958, "shear_modulus_gpa": 55.684, "failures": [], "structure_from_the_learned_potential": {"cubic_cell_side_angstrom": 10.868, "positions_angstrom": {"Hf": [[9.952, 1.403, 7.701], [1.531, 1.266, 5.568], [10.525, 9.44, 4.704], [7.943, 6.908, 3.268], [4.198, 5.545, 2.339], [8.812, 1.323, 4.132], [0.789, 6.999, 7.212], [3.826, 2.067, 0.816], [2.562, 7.176, 10.541]], "O": [[4.301, 4.945, 8.553], [8.845, 6.001, 1.721], [6.779, 4.44, 9.639], [9.718, 6.167, 7.668], [2.981, 2.476, 9.73], [4.348, 7.675, 9.107], [2.934, 10.519, 5.469], [7.0, 8.827, 3.155], [7.164, 7.389, 10.415], [0.868, 9.352, 1.527], [4.071, 10.745, 8.287], [1.219, 0.962, 7.608], [0.86, 0.436, 10.653], [0.35, 2.902, 1.355], [4.856, 1.492, 2.607], [8.885, 5.728, 4.795], [1.807, 8.902, 9.518], [3.179, 3.899, 1.432], [8.6, 10.127, 4.724], [7.24, 2.389, 4.547], [4.23, 5.896, 0.241], [7.798, 4.44, 7.16], [2.577, 3.39, 6.698], [6.11, 9.687, 0.794], [6.921, 7.101, 5.027], [3.258, 2.048, 4.655], [4.973, 8.521, 5.939], [7.293, 0.745, 2.773], [10.016, 10.607, 8.898], [4.113, 7.239, 3.498], [1.352, 8.217, 4.066], [9.658, 0.502, 2.285], [9.508, 5.002, 10.371], [2.33, 6.56, 1.607], [10.271, 0.849, 5.748], [5.909, 0.054, 5.528], [0.24, 7.221, 0.315], [9.119, 9.011, 0.647], [10.004, 3.264, 6.625], [2.883, 4.799, 3.873], [8.042, 8.47, 6.827], [3.699, 0.223, 10.798], [6.377, 6.547, 7.914], [6.362, 9.847, 8.656], [5.983, 2.153, 8.844], [9.649, 8.167, 9.192], [0.272, 5.218, 2.867], [6.134, 6.56, 2.111], [0.721, 5.654, 5.869], [8.86, 2.582, 9.03], [8.0, 0.501, 7.362], [5.245, 2.531, 6.473], [8.012, 3.185, 1.296], [0.085, 8.69, 6.445], [2.725, 7.408, 6.483], [9.76, 7.992, 3.362], [1.813, 6.04, 8.869], [9.438, 3.258, 3.504], [4.153, 9.698, 3.309], [2.343, 1.559, 2.19], [3.897, 8.493, 0.573], [0.84, 0.071, 3.954], [5.065, 5.223, 6.118], [0.911, 2.918, 4.481], [5.681, 2.762, 0.709], [0.513, 3.422, 8.853], [7.822, 0.617, 10.536], [5.336, 4.174, 3.427]], "Sn": [[5.945, 3.953, 7.733], [7.305, 2.529, 10.346], [7.952, 10.458, 1.337], [0.739, 0.479, 1.884], [8.344, 9.605, 8.471], [9.638, 4.318, 8.438], [5.865, 0.725, 7.471], [2.359, 0.556, 9.23], [4.404, 0.524, 4.25], [2.372, 4.033, 8.556], [3.191, 8.542, 4.793], [5.225, 8.435, 2.136], [9.062, 6.948, 10.742], [9.717, 4.16, 1.593], [0.059, 9.372, 10.429], [1.692, 3.568, 2.731], [10.389, 4.372, 4.943], [5.756, 6.138, 9.907], [0.641, 7.343, 2.378], [6.879, 9.144, 5.25], [7.981, 6.369, 6.582], [4.854, 9.606, 9.993], [6.493, 2.698, 2.692], [4.557, 6.936, 7.147], [3.984, 3.808, 5.249]]}}, "structure_relaxed_by_dft": {"cubic_cell_side_angstrom": 10.829, "positions_angstrom": {"Hf": [[9.793, 1.246, 7.637], [1.59, 1.334, 5.597], [10.511, 9.639, 4.595], [8.174, 6.98, 3.297], [4.131, 5.532, 2.182], [8.336, 1.341, 4.66], [0.637, 7.081, 7.252], [3.787, 2.107, 0.702], [2.577, 7.203, 10.47]], "O": [[4.128, 4.931, 8.37], [8.769, 6.0, 1.686], [6.759, 4.506, 9.687], [9.554, 6.064, 7.676], [2.975, 2.453, 9.586], [4.452, 7.727, 9.114], [3.04, 10.562, 5.497], [7.109, 8.736, 2.95], [7.535, 7.374, 9.932], [0.921, 9.345, 1.434], [4.136, 10.749, 8.222], [1.138, 0.885, 7.599], [0.755, 0.522, 10.55], [0.178, 2.678, 1.58], [4.854, 1.409, 2.45], [8.905, 5.736, 4.802], [1.896, 9.062, 9.415], [3.042, 3.918, 1.341], [8.473, 9.988, 4.834], [6.72, 2.481, 4.629], [4.047, 5.783, 0.008], [7.719, 4.282, 7.092], [2.471, 3.284, 6.581], [6.192, 9.597, 0.679], [6.935, 7.097, 4.935], [3.261, 2.123, 4.481], [4.968, 8.419, 6.056], [7.312, 0.814, 2.934], [9.651, 10.43, 8.787], [4.286, 7.186, 3.46], [1.452, 8.314, 4.038], [9.695, 10.827, 2.619], [9.525, 4.815, 10.409], [2.429, 6.625, 1.635], [10.287, 0.745, 5.667], [5.896, 0.02, 5.498], [0.393, 7.117, 0.398], [9.053, 9.021, 0.315], [10.0, 3.146, 6.651], [2.84, 4.827, 3.81], [7.912, 8.298, 6.997], [3.687, 0.244, 10.727], [6.264, 6.327, 7.928], [6.517, 10.031, 8.674], [6.023, 2.175, 8.876], [10.099, 7.942, 9.082], [0.243, 5.136, 2.854], [5.973, 6.565, 1.446], [0.666, 5.625, 5.973], [8.834, 2.47, 9.036], [7.909, 1.027, 6.789], [5.054, 2.569, 6.592], [7.877, 3.333, 1.388], [0.024, 8.697, 6.293], [2.647, 7.433, 6.496], [9.855, 8.01, 3.306], [1.794, 6.134, 8.811], [9.187, 3.153, 3.75], [4.282, 9.645, 3.36], [2.348, 1.551, 2.053], [3.887, 8.528, 0.538], [1.074, 0.163, 3.915], [5.049, 5.261, 6.013], [0.874, 2.899, 4.462], [5.604, 2.889, 0.678], [0.528, 3.481, 8.919], [7.916, 0.782, 0.059], [5.264, 4.242, 3.298]], "Sn": [[5.87, 4.0, 7.799], [7.302, 2.572, 10.39], [7.971, 10.349, 1.553], [0.674, 0.528, 1.892], [8.25, 9.021, 8.846], [9.589, 4.204, 8.417], [5.883, 0.84, 7.404], [2.352, 0.51, 9.151], [4.434, 0.582, 4.188], [2.31, 4.035, 8.436], [3.273, 8.53, 4.829], [5.23, 8.429, 2.062], [9.33, 6.764, 10.661], [9.622, 4.068, 1.808], [0.115, 9.431, 10.331], [1.714, 3.473, 2.751], [10.363, 4.31, 5.014], [5.855, 6.243, 10.132], [0.787, 7.394, 2.406], [6.818, 9.04, 5.411], [7.842, 6.223, 6.558], [4.875, 9.662, 9.902], [6.396, 2.708, 2.666], [4.413, 6.807, 7.227], [3.983, 3.846, 5.181]]}}, "run_times": ["melt and quench on the learned potential PET-MAD-S 1.6 (with VASP's single points, to correct its pressure), 6 runs (99 to 102 atoms): 2,201 to 5,829 s each on 16 vCPUs (AMD EPYC, Intel Xeon).", "r²SCAN+rVV10 relaxation in VASP, 6 runs (99 to 102 atoms): 496 to 2,157 s each on 16 vCPUs (AMD EPYC, Intel Xeon).", "r²SCAN response to a field in VASP, 4 runs (99 to 102 atoms): 1,207 to 2,311 s each on 16 vCPUs (AMD EPYC, Intel Xeon).", "r²SCAN+rVV10 force constants in VASP, 4 runs (99 to 102 atoms): 431 to 1,086 s each on 16 vCPUs (AMD EPYC).", "r²SCAN+rVV10 elastic constants in VASP, 5 runs (99 to 102 atoms): 1,103 to 1,270 s each on 16 vCPUs (AMD EPYC, Intel Xeon).", "HSE06 levels in VASP, 4 runs (99 to 102 atoms): 248 to 405 s each on 16 vCPUs (AMD EPYC, Intel Xeon).", "r²SCAN optical spectrum in VASP, 4 runs (99 to 102 atoms): 1,316 to 2,142 s each on 16 vCPUs (AMD EPYC, Intel Xeon).", "r²SCAN+rVV10 elastic constants in VASP, with no result: 1,232 s on 16 vCPUs (AMD EPYC)."]}